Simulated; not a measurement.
{"formula": "BiSb3Se6", "space_group": "P2_1/m", "property": "point defect", "of": {"defect": "F on Se's site", "site": ["Se", "2e", 0.7589, 0.25, 0.2428]}, "method": {"name": "HSE06 supercell at one k-point, with the atoms held where r²SCAN+rVV10 left them after a search in PBEsol, and corrected for its size", "program": "VASP 6.6.1, with our DFT code for the band gap and the permittivities, and pydefect 0.10.1 for the correction"}, "notes": ["Only the nearest neighbours are listed, so longer bonds may be left out.", "The remaining notes are on the crystal's structure and ground state.", "The ground state's band edges weren't searched for again with spin–orbit coupling, so its gap with that may be too wide. The ground state's two gaps alone don't show whether spin–orbit coupling has inverted the bands.", "Without spin–orbit coupling, the gap in r²SCAN+rVV10 of a compound of Pb, Bi or Po can be far wider than the real one, as it is in PbTe and Bi₂Te₃.", "With spin–orbit coupling a gap in r²SCAN+rVV10 is usually too narrow, unless the bands are inverted, so it needn't be nearer the real one than the gap without."], "caution": "Some of these results are doubtful; see the notes after them.", "structure": {"cell": {"a": 11.912, "b": 4.034, "c": 12.282, "beta": 105.68}, "sites": [["Bi", "2e", 0.1757, 0.25, 0.4963], ["Sb", "2e", 0.3521, 0.25, 0.9323], ["Sb", "2e", 0.5865, 0.25, 0.6448], ["Sb", "2e", 0.9426, 0.25, 0.1678], ["Se", "2e", 0.1313, 0.25, 0.9836], ["Se", "2e", 0.2521, 0.25, 0.2946], ["Se", "2e", 0.5859, 0.25, 0.9066], ["Se", "2e", 0.6128, 0.25, 0.4397], ["Se", "2e", 0.7589, 0.25, 0.2428], ["Se", "2e", 0.975, 0.25, 0.6204]], "relaxed_in": "r²SCAN+rVV10", "starting_structure": "a calculated one from the Alexandria database"}, "values": {"host_band_gap_eV": 0.83, "stable_charges": [1, -1], "further_charges_may_be_stable": true, "transition_levels": [{"charges": "+1/-1", "above_valence_band_eV": 0.79, "below_conduction_band_eV": 0.04}]}, "ground_state": {"method": "r²SCAN+rVV10", "program": "our DFT code", "energy_above_hull_meV_per_atom": 23, "magnetic_order": "none"}, "notes_on_the_results": {"notes": ["Charges from +1 to −1 were calculated, in a supercell of 60 atoms whose images lie 11.9 Å apart. There, at one mean-value k-point, away from Γ, VASP relaxed 13 defect structures with PBEsol, and then, with r²SCAN+rVV10, the best at each charge that the defect held. A relaxation stops, often at its first step in the second functional, once it is predicted to gain under 4 meV more in the first or 8 meV in the second, and that gain is counted. One that runs out of steps may have up to 50 meV left. The size correction (after Kumagai and Oba) uses a static permittivity of 31 to 135 by axis. Of three sites it is on the one that is lowest at a charge of +1, by 0.04 and 0.16 eV in PBEsol. Its other charges were started only there, and on another site its levels may differ. Of the six sites that Se has, only three were calculated.", "VASP then ran HSE06 on three of the defect's structures and on the perfect cell, with the atoms held. Those are the states that were stable in r²SCAN or might become so, and the hybrid hasn't tested any other charge. The valence-band top is the perfect cell's highest level, moved by r²SCAN's step from its k-point to the true top, and the gap of 0.8 eV is HSE06's by our DFT code. These values leave out spin–orbit coupling, which narrows the ground state's gap by 0.24 eV.", "As the Fermi level rises through the gap, the defect's charge goes from +1 to −1. (+1/−1) lies 0.79 eV above the valence-band top and 0.04 eV below the conduction-band bottom. It takes more than one electron at once, but there the charge 0 lies 0.04 eV higher by a hydrogen-like estimate, so near that a negative U isn't shown.", "Counting from the valence-band top, the study from r²SCAN+rVV10's energies, in the same gap, has (+1/−1) at 0.71 eV.", "At a charge of +1, it has 3 Sb at 2.00 to 3.02 Å, where Se had 3 Sb at 2.59 to 2.98 Å, and lies 0.9 Å off the site. At a charge of −1, it has 1 Sb at 2.17 Å and 1 Bi at 2.49 Å, where Se had 3 Sb at 2.59 to 2.98 Å (of which 2 Sb are now 3.37 to 3.97 Å away), and lies 1.1 Å off the site, and one Sb atom has moved 0.9 Å towards the defect's site.", "The level (+1/−1) lies so near the conduction-band bottom that the charge −1 may not be stable."], "on_the_method": {"known_error": "Twenty donors' levels were 0.13 eV from measured ones on average, but the eight deeper than 0.1 eV were 0.3 off and the worst 1.2."}}, "run_times": {"this_property": ["Our DFT code, r²SCAN single point, 2 runs (20 atoms): 9 s (18 k-points) and 41 s (72 k-points) on 4 vCPUs.", "Our DFT code, r²SCAN single point with band energies, 2 runs (20 atoms, 48 k-points): 61 s (bands at 26 k-points) and 90 s (bands at 101 k-points) on 4 vCPUs (Intel Xeon 6975P-C).", "Our DFT code, r²SCAN single point with band energies (20 atoms, 48 k-points, bands at 53 k-points): 3 s on one H100 GPU.", "Our DFT code, HSE06 single point with band energies (20 atoms, 36 k-points, bands at 7 k-points): 2.4 h on 32 vCPUs (Intel Xeon).", "Our DFT code, r²SCAN single point with band energies (20 atoms, 36 k-points, bands at 4 k-points): 65 s on 4 vCPUs (Intel Xeon).", "Our DFT code, r²SCAN DFPT Γ-point phonons, permittivity and Born charges with their ground state (20 atoms, 48 k-points, 144-point k-mesh for the density and further k-points of its own for the field's response): 6.9 min on 16 vCPUs (AMD EPYC).", "Our DFT code, r²SCAN DFPT Γ-point phonons with their ground state (20 atoms, 180 k-points): 5.4 min on 16 vCPUs (AMD EPYC).", "pydefect, finite-size charge corrections, 14 runs: 2 to 3 s each on 4 vCPUs, summing to 29 s.", "Its runs, timed or not, include those on the perfect crystal, and the semilocal search for the defect's structures."]}}